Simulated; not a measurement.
{"formula": "CsSrVI6", "space_group": "C2", "property": "effective masses", "method": {"name": "r²SCAN+U+rVV10 without spin–orbit coupling or phonons, as the bare bands' conductivity masses, averaged over each edge's carriers at 300 K", "program": "The DFT code and BoltzTraP2 26.3.1"}, "notes": ["A carrier's mass is the harmonic mean over directions.", "The distance to the next band is the least at one k-point, among the states within 0.1 eV of the edge.", "A density-of-states mass is that of one band with both spins which would hold as many carriers.", "Spin–orbit coupling on its heavy atoms can change the masses markedly.", "The moments are held in their order, which a real crystal may have lost at 300 K. Another order, even of nearly the same energy, can halve or double a heavy mass.", "Values are capped at 50 mₑ. A heavier mass is only rough, and the interpolation's noise can make it far too light.", "These masses can depend strongly on the U, and with the same U two codes differed by a quarter in one of our tests. Real carriers in such a crystal may hop as small polarons, which are left out.", "Coordinates of k are in the reciprocal axes of the conventional cell.", "The remaining notes are on the crystal's structure and ground state.", "In our tests on five chlorides and bromides, the gap in r²SCAN with a U was up to 1.5 eV too narrow.", "With spin–orbit coupling a gap in r²SCAN+U+rVV10 is usually too narrow, so it needn't be nearer the real one than the gap without.", "r²SCAN+U+rVV10 can choose the wrong magnetic order, or give one to a crystal that really has none.", "With a U, an order of the d orbitals can distort a crystal far more than it really does."], "caution": "Some of these results are doubtful; see the notes after them.", "structure": {"cell": {"a": 7.775, "b": 13.982, "c": 8.02, "beta": 90.87}, "sites": [["Cs", "2a", 0, 0, 0], ["Sr", "2b", 0, 0.3395, 0.5], ["V", "2b", 0, 0.6675, 0.5], ["I", "4c", 0.1232, 0.524, 0.2872], ["I", "4c", 0.1455, 0.8042, 0.2893], ["I", "4c", 0.2039, 0.1734, 0.2986]], "relaxed_in": "r²SCAN+U+rVV10 (U = 1 eV on V)", "starting_structure": "a calculated one from the Alexandria database"}, "values": {"electron_mass_mₑ": 8.5, "electron_masses_by_direction_mₑ": {"along a": 3.8, "along b": 13, "normal to the ab plane": "over 50"}, "electron_density_of_states_mass_mₑ": 5.0, "effective_density_of_conduction_states_at_300_K_per_cm3": 2.8e+20, "conduction_bottom_at": "zone-boundary point k = (0, 1, 0)", "distance_to_the_next_conduction_band_of_its_spin_eV": 1.01, "distance_to_the_conduction_bottom_of_the_other_spin_eV": 1.3, "hole_mass_mₑ": 4.9, "hole_masses_by_direction_mₑ": {"at 13° from a": 2.6, "at 13° from the normal to the ab plane": 8.1, "along b": 9.2}, "hole_density_of_states_mass_mₑ": 3.7, "effective_density_of_valence_states_at_300_K_per_cm3": 1.8e+20, "valence_top_at": "zone-boundary point k = (0, 1, 0)", "distance_to_the_next_valence_band_of_its_spin_eV": 0.01, "distance_to_the_valence_top_of_the_other_spin_eV": 0.1}, "ground_state": {"method": "r²SCAN+U+rVV10", "program": "dft", "energy_above_hull_meV_per_atom": 94, "magnetic_order": "ferromagnetic", "kind_of_order_is_decided_in_this_method": false}, "notes_on_the_results": {"notes": ["Electrons, whose edge lies at the zone-boundary point k = (0, 1, 0): 3.76 mₑ along a, 12.8 along b and 110 normal to the ab plane, with a harmonic mean of 8.49. Their density-of-states mass, that of one band with both spins which would hold as many carriers as all their valleys do, is 5.01 mₑ. At the edge's own wavevector, the next band of its spin lies 1.19 eV higher. Among the states within 0.1 eV of the edge, that vertical distance falls to about 1.01 eV. The other spin's edge lies about 1.30 eV higher.", "HSE06 puts the valence top at Γ, so the holes' masses may differ from these.", "The gap of these bands, 1.17 eV, is well under HSE06's, 2.09, but HSE06 can overstate the gaps of such compounds, so either may be the nearer.", "The remaining notes are on the crystal's structure and ground state.", "The crystal's relaxation began in space group P312 with 9 atoms in the primitive cell, and didn't keep that symmetry.", "The magnetic order is undecided, since the lowest states are too close to rank with confidence. The spins lie 7.8 Å or more apart and hardly couple, so they would be paramagnetic at all but the lowest temperatures.", "The gap depends on the order: in r²SCAN+U+rVV10 and on the same k-points, another state, with opposed spins and no net moment, has a gap that is 0.10 eV wider."], "on_the_method": {"known_error": "We have no test on magnets or on bands as narrow as its electrons' and holes', whose masses depend strongly on the functional and the U, and whose real carriers often hop as small polarons."}}, "run_times": {"this_property": ["r²SCAN+U+rVV10 single point with band energies, 5 runs (9 atoms, 144 k-points, spin-polarised): from 67 s (bands at 46 k-points) to 2.1 min (bands at 320 k-points) on 16 vCPUs (Intel Xeon), summing to 8.7 min.", "BoltzTraP2, band interpolation and Boltzmann transport (9 atoms, 14 bands, 340 irreducible k-points): 9 s on 4 vCPUs (AMD EPYC).", "Together these used 2.3 vCPU-hours."]}}